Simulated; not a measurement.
{"formula": "TaNbVRh", "space_group": "P4mm", "property": "orbital make-up of the electronic states", "method": {"name": "r²SCAN, with Löwdin's projections of the states", "program": "our DFT code", "known_error": "In our tests on 61 crystals, our DFT code and VASP agreed within 0.05 eV on a centre and 1 point on a share nine times in ten, but another choice of orbitals often changes a share by 10 to 60% of itself, and typically moves a centre by 0.1 eV, or by 0.3 for an early metal's d and 0.7 for a metal's p."}, "notes": ["Our DFT code projects the states on free atoms' orbitals, made orthogonal by Löwdin's method, and our own script averages over energy, so counts and shares are approximate.", "A shell's centre is the mean energy of the middle 80% of its filled states, over all its element's atoms, and its marks are the means around their 10% and 90% points. Its count includes its share of the bonds, so a formally empty shell has one too.", "Energies are from the Fermi level, and states are counted down to −12 eV, or −17 for Ta 5d, Nb 4d and V 3d. A shell may have gaps between its marks, so its centre is a mean and needn't be a level. Weight in a distant band can pull a mark far out, and the centre too.", "Densities of states are of both spins, and are converged to about 5%, except beside narrow peaks and in dips. Those at the Fermi level are averaged over about 0.1 eV, so beside a steep edge they take in its tail.", "The rest of the states lies in shells that aren't named, such as most elements' outer s, or in no orbital, as between the atoms. Most metals' empty p shells aren't projected on, so their neighbours' counts and shares take in part of that weight.", "These states are calculated without spin–orbit coupling, which would split Ta 5d."], "caution": "The crystal's structure or ground state is in some doubt; see the notes after the results.", "structure": {"cell": {"a": 3.153, "c": 6.317}, "sites": [["Ta", "1a", 0, 0, 0], ["Nb", "1a", 0, 0, 0.4834], ["V", "1b", 0.5, 0.5, 0.2431], ["Rh", "1b", 0.5, 0.5, 0.7466]], "relaxed_in": "r²SCAN", "starting_structure": "a calculated one from the Alexandria database"}, "values": {"filled_shells": {"Ta 5d": {"electrons_per_atom": 3.9, "centre_eV": -2.68, "lower_mark_eV": -4.9, "upper_mark_eV": -0.8}, "Nb 4d": {"electrons_per_atom": 4.2, "centre_eV": -2.52, "lower_mark_eV": -4.7, "upper_mark_eV": -0.7}, "V 3d": {"electrons_per_atom": 4.0, "centre_eV": -1.57, "lower_mark_eV": -3.5, "upper_mark_eV": -0.4}, "Rh 4d": {"electrons_per_atom": 8.2, "centre_eV": -3.61, "lower_mark_eV": -5.0, "upper_mark_eV": -1.4}}, "states_at_the_fermi_level_per_eV_per_atom": 0.7, "mean_states_per_eV_per_atom_in_ranges_from_the_fermi_level": {"−1.5 to 0 eV": 0.98, "−0.3 to 0 eV": 0.62, "0 to 0.3 eV": 0.93, "0 to 1.5 eV": 0.95}, "shares_at_the_fermi_level_percent": {"V 3d": 26, "Nb 4d": 24, "Rh 4d": 20, "Ta 5d": 19, "the rest": 11}, "states_at_the_fermi_level_per_eV_per_atom_of_its_element": {"Ta 5d": 0.53, "Nb 4d": 0.67, "V 3d": 0.74, "Rh 4d": 0.56}}, "ground_state": {"method": "r²SCAN", "program": "our DFT code", "energy_above_hull_meV_per_atom": 53, "magnetic_order": "ferromagnetic", "kind_of_order_is_decided_in_this_method": false}, "notes_on_the_results": {"notes": ["Within 1.5 eV of the Fermi level the density of states, per eV and atom and averaged over about 0.1 eV, is highest (1.52) at −1.15 eV. Within 1.5 eV of the Fermi level it is lowest (0.60) at −0.30 eV.", "The remaining notes are on the crystal's structure and ground state.", "The magnetic order is undecided, since the lowest states are too close to rank with confidence. DFT often gives a metal weak moments that the real one lacks, so this one's may not be real."]}, "run_times": {"this_property": ["Our DFT code, r²SCAN single point with density of states (4 atoms, 726 k-points, 4,851-point k-mesh for the density of states, spin-polarised): 1.7 min on 4 vCPUs (AMD EPYC)."]}}